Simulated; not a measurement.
{"formula": "Ho2(CO3)(OH)4", "space_group": "P2_1/c", "property": "band gap", "method": {"name": "HSE06, without phonons or spin–orbit coupling", "program": "our DFT code"}, "notes": ["Real 4f levels can lie within the gap, and absorb light below it.", "Coordinates of k are in the reciprocal axes of the conventional cell.", "The remaining notes are on the crystal's structure and ground state.", "Ho is calculated as trivalent, with its 4f electrons held in the core, so their moment and levels are left out. Its PAW file is pslibrary's, regenerated with an added f projector that was set by agreement with VASP."], "values": {"band_gap_eV": 6.97, "gap_type": "indirect", "valence_top_at": "zone-boundary point k = (0.5, 0, 0)", "conduction_bottom_at": "Γ", "least_direct_gap_eV": 7.02, "least_direct_gap_at": "Γ"}, "structure": {"cell": {"a": 6.205, "b": 5.94, "c": 15.198, "beta": 96.96}, "sites": [["Ho", "4e", 0.0789, 0.2383, 0.318], ["Ho", "4e", 0.0917, 0.2519, 0.5655], ["H", "4e", 0.2719, 0.6711, 0.0768], ["H", "4e", 0.3142, 0.5282, 0.4454], ["H", "4e", 0.3248, 0.5022, 0.6974], ["H", "4e", 0.3309, 0.5457, 0.2131], ["C", "4e", 0.4007, 0.5739, 0.8826], ["O", "4e", 0.1208, 0.6318, 0.059], ["O", "4e", 0.171, 0.028, 0.1897], ["O", "4e", 0.1756, 0.0467, 0.947], ["O", "4e", 0.1943, -0.0051, 0.7337], ["O", "4e", 0.1938, 0.6134, 0.8736], ["O", "4e", 0.4555, 0.1219, 0.3562], ["O", "4e", 0.4651, 0.2218, 0.5851]], "relaxed_in": "r²SCAN+rVV10", "starting_structure": "a calculated one from the Materials Project"}, "ground_state": {"method": "r²SCAN+rVV10", "program": "our DFT code", "energy_above_hull_meV_per_atom": 0, "band_gap_eV": 5.67, "magnetic_order_without_4f_moments": "none"}, "notes_on_the_results": {"on_the_method": {"known_error": "In our tests on 19 crystals other than halides to which it gave over 6 eV, HSE06 missed the measured gap, mostly an edge of absorption, by 0.65 eV on average, and was usually too narrow."}}, "run_times": {"this_property": ["Our DFT code, HSE06 single point with band energies (56 atoms, 12 k-points, bands at 6 k-points): 7.6 min on 16 vCPUs (AMD EPYC)."]}}